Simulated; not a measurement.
{"material": "amorphous Ti₀.₈Ba₀.₂O₁.₈ on GaN", "family": "amorphous insulators on GaN and silicon carbide", "design": {"channel": "GaN", "host": "Ti", "guest": "Ba", "share": 0.2, "nitrogen": 0}, "what": "band alignment of amorphous Ti₀.₈Ba₀.₂O₁.₈ on GaN(0001)", "method": "The line-up is the mean of 10 stacks in r²SCAN, and the insulator's edges are the median of 6 vibrating cells in dielectric-dependent PBE0. All were quenched with the learned potential PET-MAD. The channel's edges are HSE06's, with spin–orbit coupling. The code is our DFT code, but for the channel's lattice and spin–orbit shift and the permittivity, which are VASP's. The interfaces are abrupt, with no interlayer. A stack has a gap if r²SCAN gives it over 0.3 eV at its one k-point. The others are averaged in, and the barriers are unsound if they are the majority. VASP is version 6.6.1, in our patched build r9 for the channel, and our patched build r10 for the permittivity. Stacks and cells of the glass are tested by their structures, with limits of our own, and those that fail are left out of the means. A stack fails if no chain of bonds leads through its insulator, if it holds a molecule of N₂, or if it partly crystallised. A cell of the glass fails for either of the last two reasons, and also counts as partly crystallised if neighbouring cations' bond-order vectors q₆ overlap by over 0.5 on average. One with a bond between two anions is also run in r²SCAN on 2×2×2 k-points, and fails unless it has a gap of at least 0.5 eV there. Any that fail several tests are counted under only one. The method's own check against measurements was made without these tests. In 1 of the 6 cells of the glass that count, the relaxation stopped with a force of over 0.1 eV/Å left. The largest is 0.17 eV/Å. In 4 of the 6 cells of the glass that count, the conduction edge passes over a different number of empty levels in the snapshot than at rest, so its shift with the vibrations is partly a change of level. PET-MAD gives forces in two ways, as the gradient of its energy and by a quicker direct prediction, which needn't agree with it. The glass alone was quenched with the gradient. The stacks, and the glasses in the method's own check against measurements, were quenched with the direct forces. On average, the middles of the stacks' films are 93% as dense as the glass. The optical permittivity is from r²SCAN in VASP.", "check_against_measurements": {"summary": "Barriers for holes were compared with 18 photoemission values from three groups, mostly of simple oxides on GaN. A change of insulator within one group's values was 0.63 eV off, against 1.03 eV for predicting no change, but among the metal oxides alone it was hardly better than predicting no change. Barriers for electrons failed the same check (1.6 eV off, no better than no change), and oxynitrides, the interface's own dipole and the other properties are unchecked.", "properties": {"barrier for holes": {"bar": "missed, with an error in a change of 0.63 eV, where 0.5 was allowed and predicting no change gives 1.03", "least_change_taken_as_resolved": "0.65 eV"}}, "failed": {"barrier for electrons": "an error in a change of 1.63 eV, against a bar of 0.50 and 1.60 for predicting no change"}}, "known_limit": "Against 12 measured cases on GaN and SiC, ten of this method's conduction edges were within about 0.8 eV, as often high as low. MgO's was about 3 eV too low, and that of an oxide of Al and Ti 1.5 eV too high. So a change in the barrier for electrons between insulators was no better than predicting none.", "caveats": ["By our own rule, a cell is partly crystallised if its cations' strongest Bragg peak is over half a perfect crystal's. Glassy ones have 0.15 to 0.4 of it, and some lie between.", "The hybrid's gaps of these glasses can miss those of real films by about 2 eV either way. Silica's is 9.9 eV against a measured 8.9 (Afanas'ev and Stesmans, 2000), and MgO's barriers on GaN are 2.3 eV for holes and 0.1 for electrons, against a measured 1.2 and 2.8 (Supardan and colleagues, 2019)."], "against_photoemission": "This very pair wasn't compared. In the check's TiO₂ on GaN, the insulator's conduction edge over the channel's valence edge is 0.53 eV above one group's measured value, and the barrier for holes is 0.34 eV above one group's measured value. This design may miss by another amount.", "percent_of_stacks_with_a_gap": 100.0, "channel_gap_ev": 3.154, "values": {"electron_barrier_ev": 1.124, "hole_barrier_ev": 0.964, "insulator_gap_ev": 5.241, "density_g_cm3": 3.623, "optical_permittivity": 3.94}, "standard_errors_of_sampling": {"electron_barrier_ev": 0.103, "hole_barrier_ev": 0.118, "insulator_gap_ev": 0.13, "density_g_cm3": 0.053, "optical_permittivity": 0.057}, "tests_of_the_structures": {"stacks": {"calculated": 10, "passed": 10}, "cells_of_the_glass": {"calculated": 6, "passed": 6}}, "definitions": "The barrier for holes is the channel's valence edge less the insulator's, and that for electrons is the insulator's conduction edge less the channel's. By our own rule, the glass's valence edge passes over one filled level for every 20 anions, which in oxides usually puts it 0.2 to 0.7 eV under the highest, and with nitrogen can put it further. Its conduction edge passes over up to as many empty levels that are spread over fewer than ten atoms.", "run_times": ["r²SCAN and HSE06 on the channel's crystal in our DFT code (4 atoms): 11 s on 16 vCPUs (Intel Xeon).", "melt and quench of the insulator on the channel with PET-MAD, 10 runs (289 atoms): 745 to 2,217 s each on 16 vCPUs (AMD EPYC, Intel Xeon).", "r²SCAN relaxation of the stack in our DFT code, 10 runs (379 atoms): 471 to 1,445 s each on 16 vCPUs (AMD EPYC).", "melt, quench and vibrations of the glass with PET-MAD, on its energy's gradient, 6 runs (98 atoms): 2,930 to 3,480 s each on 4 vCPUs (AMD EPYC).", "r²SCAN relaxation of the glass in our DFT code, 6 runs (98 atoms): 187 to 525 s each on 16 vCPUs (AMD EPYC).", "levels of the glass in our DFT code, once with HSE06 and twice with dielectric-dependent PBE0, 6 runs (98 atoms): 296 to 699 s each on 16 vCPUs (AMD EPYC, Intel Xeon)."]}